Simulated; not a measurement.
{"formula": "Y5Co2Bi", "space_group": "I4/mcm", "property": "magnetic ground state among collinear orders", "method": {"name": "r²SCAN", "program": "dft", "known_error": "On metals of V to Ni other than oxides and halides in our tests, it told rightly whether a magnet has a net moment or is an antiferromagnet in 82 of 96, made strong magnets' net moments 14% too large on average, and gave moments to 13 of 22 that have no magnetic order. Its competing phases and elements may have used any of our builds. Put on one zero, their energies agreed within 0.13 meV per atom in nine of ten, but about one magnetic run in fifty ended in another state."}, "notes": ["The moments are spins alone, and a site's is that within a sphere whose radius is about 0.4 of its atom's shortest bond.", "A label such as Y2 counts that element's sites, in the structure's order.", "The values with spin–orbit coupling rest on a further run, with no atom moved and the spins started along c. All the others leave it out.", "r²SCAN puts the magnetic metals Cr, Fe and Co too low in energy beside many of their compounds, so one that has been made can seem unstable, most of all where that element is among its competing phases.", "Plain r²SCAN's moments in the antiferromagnetic metals that we tested were about right where the measured ones are large, but 1 to 2 μB too high where those are about 2 μB or less. Plain r²SCAN also gives moments, small or large, to many metals that have no magnetic order."], "caution": "Some of these results are doubtful; see the notes after them.", "structure": {"cell": {"a": 7.806, "c": 13.296}, "sites": [["Y", "4c", 0, 0, 0], ["Y", "16l", 0.1542, 0.6542, 0.1333], ["Co", "8h", 0.3649, 0.8649, 0], ["Bi", "4a", 0, 0, 0.25]], "relaxed_in": "r²SCAN", "starting_structure": "a calculated one, made by putting other elements into a structure from the Materials Project or the Crystallography Open Database and relaxing it with the learned potential PET-OMat"}, "values": {"magnetic_order": "antiferromagnetic", "kind_of_order_is_decided_in_this_method": true, "net_moment_μB_per_formula_unit": 0.0, "site_moments_μB": {"Y2": [0.2, -0.2, 0.07, -0.07], "Co": [1.29, -1.29, 1.27, -1.27]}, "with_spin_orbit": {"sizes_of_spin_moments_μB": {"Y": {"from": 0.0, "to": 0.2}, "Co": 1.27}}, "without_it_on_the_same_k_points": {"sizes_of_spin_moments_μB": {"Y": {"from": 0.0, "to": 0.2}, "Co": 1.28}}, "list_of_orders": [{"order": "the ground state's order (spins opposed in none of the Co–Co pairs at 2.98 Å, half at 4.30 Å, all at 6.07 Å and none at 6.97 Å)", "energy_meV_per_magnetic_atom": -41}, {"order": "spins opposed in none of the Co–Co pairs at 2.98 Å, none at 4.30 Å, none at 6.07 Å and all at 6.97 Å", "energy_meV_per_magnetic_atom": -23}, {"order": "spins opposed in none of the Co–Co pairs at 2.98 Å, all at 4.30 Å, none at 6.07 Å and none at 6.97 Å", "energy_meV_per_magnetic_atom": -21}, {"order": "spins opposed in none of the Co–Co pairs at 2.98 Å, all at 4.30 Å, none at 6.07 Å and all at 6.97 Å", "energy_meV_per_magnetic_atom": -15.5}, {"order": "spins opposed in all of the Co–Co pairs at 2.98 Å, half at 4.30 Å, all at 6.07 Å and half at 6.97 Å", "energy_meV_per_magnetic_atom": -10.5}, {"order": "parallel spins on Co", "energy_meV_per_magnetic_atom": 0}]}, "ground_state": {"method": "r²SCAN", "program": "dft", "energy_above_hull_meV_per_atom": 55}, "notes_on_the_results": {"notes": ["By their coarse meshes of k-points, the list's energies can be several meV off.", "Spins are parallel out to 2.98 Å, and opposed in half of the Co–Co pairs at 4.30 Å and in all at 6.07 Å. The spins form (110) layers 1.5 to 2.5 Å apart, three up and three down.", "This is the lowest state found from 17 collinear starts. The list's distances and energies, per Co, are from rougher runs with fewer k-points, on one structure close to the final one. With the two compared states relaxed and with the full k-points, this state lies 33 meV per Co below the state whose large Co spins are parallel. The list leaves out further states, from +8.3 up.", "In its magnetic order, a distortion shifts atoms by up to 0.02 Å, which is averaged out in the structure that is given."]}}